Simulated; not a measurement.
{"formula": "Sc4SnN3", "space_group": "P6_3/mmc", "property": "electric field gradients and quadrupole couplings", "method": {"name": "r²SCAN", "program": "dft", "known_error": "In our tests on 74 crystals, 83 quadrupole couplings of various elements lay typically 10% from the measured ones, and within 25% four times in five, though small ones can be far off."}, "notes": ["The gradients are for atoms at rest. Vzz is the tensor's principal value of largest size. A coupling is the size of eQVzz/h, for the isotope's tabulated quadrupole moment Q (Stone, IAEA, INDC(NDS)-0833, 2021). A site's number counts its element's sites in the structure's order.", "Spin–orbit coupling is left out, which can move the gradients at and beside Sn. In our tests it moved some heavy elements' by next to nothing, and Bi's in Bi₂Se₃ by over half."], "caution": "Some of these results are doubtful; see the notes after them.", "values": {"sites": {"Sc1": {"Vzz_1e21_V_per_m2": 1.63, "asymmetry": 0.0, "Vzz_axis": "along c", "isotope": "45Sc", "quadrupole_coupling_size_MHz": 8.69, "highest_NQR_line_MHz": 1.86}, "Sc2": {"Vzz_1e21_V_per_m2": 0.25, "asymmetry": 0.0, "Vzz_axis": "along c", "isotope": "45Sc", "quadrupole_coupling_size_MHz": 1.34, "highest_NQR_line_MHz": 0.287}, "Sn": {"Vzz_1e21_V_per_m2": -31.7, "asymmetry": 0.0}, "N1": {"Vzz_1e21_V_per_m2": 0.33, "asymmetry": 0.0, "isotope": "14N", "quadrupole_coupling_size_MHz": 0.162, "highest_NQR_line_MHz": 0.121}, "N2": {"Vzz_1e21_V_per_m2": 0.36, "asymmetry": 0.0, "isotope": "14N", "quadrupole_coupling_size_MHz": 0.179, "highest_NQR_line_MHz": 0.135}}}, "structure": {"cell": {"a": 3.241, "c": 24.748}, "sites": [["Sc", "4e", 0, 0, 0.1511], ["Sc", "4f", "1/3", "2/3", 0.0503], ["Sn", "2c", "1/3", "2/3", 0.25], ["N", "2a", 0, 0, 0], ["N", "4f", "1/3", "2/3", 0.6067]], "relaxed_in": "r²SCAN", "starting_structure": "a guess, made by putting other elements into a known structure and scaling its cell"}, "ground_state": {"method": "r²SCAN", "program": "dft", "energy_above_hull_meV_per_atom": 4, "magnetic_order": "none"}, "notes_on_the_results": {"notes": ["At Sn, N1 and N2, a coarser mesh of k-points may change the gradient by up to a quarter, or by 0.04 × 10²¹ V/m² where it is small."]}, "run_times": {"this_property": ["r²SCAN single point with electric field gradients (16 atoms, 1,200 k-points): 9 s on 16 vCPUs (AMD EPYC).", "r²SCAN single point with electric field gradients (16 atoms, 450 k-points): 21 s on 4 vCPUs (AMD EPYC).", "Together these used 3.8 vCPU-minutes."]}}